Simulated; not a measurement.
{"material": "amorphous Si₃₄Al₂₃B₂₂Li₂₁ oxide", "family": "silicate glasses and oxynitrides", "design": {"base": "Si", "second": "Al", "second_percent": 23, "third": "Li", "third_percent": 21, "fourth": "B", "fourth_percent": 22, "nitrogen": 0}, "nominal_atomic_percent": {"Al": 9.35, "B": 8.94, "Li": 8.54, "O": 59.35, "Si": 13.82}, "method": "The learned potential PET-MAD-S 1.6 cooled 6 melts of about 101 atoms (starting temperature 3900 to 4400 K) at 110 to 120 K/ps, with its pressure corrected to DFT's, to 45% of their starting temperature, and then to 300 K in a few ps. r²SCAN+rVV10 then relaxed each glass's atoms and volume at 0 K. Springs kept the hot anions from pairing. So fast a quench leaves more disorder than a real glass has, and the composition may really crystallise or unmix. VASP then calculated the cells in r²SCAN+rVV10 at one k-point, without spin. A cell counts as relaxed if no force is over 0.15 eV/Å. A learned potential proposes how the ions follow a strain or a field, and directions in which it slides are pinned. That can leave one cell's modulus a fifth too high. The moduli are Voigt's averages, an upper bound. Neighbours are counted within 1.32 times the cation's usual distance to its three nearest anions, and their means are over the cations. The mean bond length averages each kind of bond's median. The formation energy is from the elements' crystals and molecules, whose runs had their own cutoff and k-meshes, with no correction. The electrons' responses are plain r²SCAN's. The spectrum is of independent electrons on a finer mesh, with the empty bands raised by HSE06's shift. Tauc's line is fitted where α is 30,000 to 200,000 per cm, and no gap is given where it ends well below the cells' lowest transitions. The index is at 633 nm, from ε∞ in a finite field, with that spectrum's dispersion.", "check_against_measurements": {"summary": "Against measurements on dense films and bulk glasses of oxides and oxynitrides, this method's mean error, and its root-mean-square error in a change, were: density 1% low and 5% (45 cases); Young's modulus 18% low and 21% (29 cases); index 1% high and 3% (34 cases); dielectric constant κ 3% low and 37% (76 cases); Tauc gap 13% low and 23% (31 cases, and 1 with no value). Over amorphous materials of all sorts, they were 1% high and 2% for 50 bond lengths, and 1% high and 13% for 53 coordination numbers. No formation energy or thermal conductivity was compared.", "properties": {"density": {"bar": "met", "least_change_taken_as_resolved": "12%"}, "Young's modulus": {"bar": "missed, with an error in a change of 21% (23% among films), against a bar of 11% and 64% for predicting no change", "least_change_taken_as_resolved": "26%"}, "refractive index": {"bar": "missed, with an error in a change of 4.1% among films, against a bar of 3.5% and 19% for predicting no change", "least_change_taken_as_resolved": "7%"}, "dielectric constant κ": {"bar": "missed, with an error in a change of 37% (45% among films), against a bar of 15% and 90% for predicting no change", "least_change_taken_as_resolved": "57%"}, "Tauc gap": {"bar": "missed, with an error in a change of 23%, against a bar of 9% and 39% for predicting no change", "least_change_taken_as_resolved": "26%"}, "mean bond length": {"bar": "missed, with an error in a change of 2.7% among films, against a bar of 2% and 22% for predicting no change", "least_change_taken_as_resolved": "4%"}, "mean coordination number": {"bar": "missed, with an error in a change of 13% (15% among films), against a bar of 10% and 69% for predicting no change", "least_change_taken_as_resolved": "17%"}}}, "density_g_per_cm3": {"mean": 2.393, "standard_error": 0.032, "cells": 6}, "youngs_modulus_gpa": {"mean": 69.738, "standard_error": 2.65, "cells": 6}, "refractive_index": {"mean": 1.536, "standard_error": 0.01, "cells": 4}, "static_dielectric_constant": {"mean": 5.852, "standard_error": 0.282, "cells": 4}, "tauc_gap_ev": {"mean": 6.98, "standard_error": 0.065, "cells": 4}, "mean_coordination": {"mean": 3.898, "standard_error": 0.044, "cells": 6}, "mean_bond_length_angstrom": {"mean": 1.711, "standard_error": 0.004, "cells": 6}, "formation_energy_ev_per_atom": {"mean": -2.866, "standard_error": 0.003, "cells": 6}, "reuss_lower_bound_on_youngs_modulus_gpa": 62.841, "neighbours": {"Al": {"O": {"number": 4.228, "median_distance_angstrom": 1.764}}, "B": {"O": {"number": 3.074, "median_distance_angstrom": 1.373}}, "Li": {"O": {"number": 4.196, "median_distance_angstrom": 2.051}}, "O": {"Al": {"number": 0.669, "median_distance_angstrom": 1.764}, "B": {"number": 0.461, "median_distance_angstrom": 1.373}, "Li": {"number": 0.594, "median_distance_angstrom": 2.051}, "Si": {"number": 0.939, "median_distance_angstrom": 1.625}}, "Si": {"O": {"number": 4.024, "median_distance_angstrom": 1.625}}}, "spectrum": {"note": "Near and below the gap it includes the defect states that so fast a quench leaves.", "photon_energy_ev": [6.0, 6.5, 7.0, 7.5, 8.0, 8.5, 9.0, 9.5, 10.0], "epsilon_2": [0.001, 0.007, 0.028, 0.091, 0.199, 0.406, 0.676, 1.01, 1.427]}, "notes_on_the_results": {"remarks": ["HSE06's highest filled and lowest empty levels at Γ, which may be a defect's, lie 6.36, 6.02, 6.26, 5.92 eV apart in the cells. It puts the six levels on each side of the gap 1.16 eV further apart, on average, than r²SCAN does.", "Tauc's line is fitted to the cells' mean r²SCAN spectrum of independent electrons, raised by that much, where α is 30,000 to 200,000 cm⁻¹. α first reaches 10,000 cm⁻¹ at 7.25 eV and 100,000 cm⁻¹ at 8.60 eV.", "The cells' own indices are 1.551, 1.507, 1.548, 1.539, and those cells' mean density is 2.396 g/cm³."]}, "run_times": ["melt and quench on the learned potential PET-MAD-S 1.6 (with VASP's single points, to correct its pressure), 6 runs (99 to 103 atoms): 6,355 to 7,260 s each on 4 vCPUs (AMD EPYC, Intel Xeon).", "r²SCAN+rVV10 relaxation in VASP, 6 runs (99 to 103 atoms): 197 to 333 s each on 16 vCPUs (AMD EPYC).", "r²SCAN response to a field in VASP, 4 runs (99 to 103 atoms): 1,161 to 3,695 s each on 16 vCPUs (AMD EPYC).", "r²SCAN+rVV10 force constants in VASP, 4 runs (99 to 103 atoms): 403 to 644 s each on 16 vCPUs (AMD EPYC, Intel Xeon).", "r²SCAN+rVV10 elastic constants in VASP, 6 runs (99 to 103 atoms): 597 to 985 s each on 16 vCPUs (AMD EPYC, Intel Xeon).", "HSE06 levels in VASP, 4 runs (99 to 103 atoms): 110 to 113 s each on 16 vCPUs (AMD EPYC, Intel Xeon).", "r²SCAN optical spectrum in VASP, 4 runs (99 to 103 atoms): 379 to 592 s each on 16 vCPUs (AMD EPYC, Intel Xeon).", "r²SCAN response to a field in VASP (again, by damped steps, as the Born charges had missed their sum rule) (103 atoms): 1,988 s on 16 vCPUs (AMD EPYC)."]}